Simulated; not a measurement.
{"formula": "TiV2Ru", "space_group": "Immm", "property": "optical response and colour of a metal", "method": {"name": "r²SCAN", "program": "dft", "known_error": "In our tests on 21 metals, its reflectance near 633 nm missed the measured one by 4 percentage points in the median, but by 19 to 28 in copper, TiN and AuAl₂, and in an earlier test by 38 in VN."}, "notes": ["The spectrum is that of independent particles, without local fields or spin–orbit coupling. The free electrons' damping isn't calculated, but taken as 0.1 eV. The transitions between bands are smeared by 0.1 eV, and their lifetimes, which would smooth peaks and dips, are left out.", "A reflectance is a flat surface's at normal incidence, and the colour is that of its mirror reflection in daylight. They and ε are means over polarisations. The film is free-standing and has that mean ε, and the sunlight is AM1.5G. The sphere is far smaller than the wavelength, and a value for a range is a mean over photon energy. The dip is the lowest clear local minimum from 390 to 750 nm, and its place is only rough.", "The lowest plasmon is taken as the first energy at which ε₁ rises through zero with an ε₂ under 2, or under 5 if that zero is sharp. The strongest peak of energy loss can lie far higher. Over 8 eV ε₁ often grazes zero, so the plasmon can be many eV wide, and another zero could have counted. Its energy hasn't been tested against measurement."], "values": {"unscreened_plasma_energy_of_free_electrons_eV": 5.28, "least_unscreened_plasma_energy_over_polarisations_eV": 4.35, "polarisation_of_plasmon_and_onset": "along a", "lowest_plasmon_eV": 10.49, "interband_onset_eV": null, "reflectance_percent": {"450 nm": 59, "550 nm": 61, "633 nm": 58, "650 nm": 58}, "permittivity_at_633_nm": {"ε1": 9.1, "ε2": 33}, "dip_in_reflectance": {"wavelength_nm": 400, "reflectance_percent": 58}, "interband_ε2": {"0.5 eV": 29, "0.75 eV": 27, "1 eV": 31, "1.25 eV": 40, "1.5 eV": 34, "2 eV": 33, "3 eV": 25, "5 eV": 12}, "colour_CIELAB": {"L*": 82, "a*": -2, "b*": 0, "C*": 2}, "sunlight_absorbed_by_an_opaque_piece_percent": 39, "daylight_through_a_10_nm_film_percent": 12, "width_of_hyperbolic_range_eV": 0.0, "absorption_of_a_small_sphere_in_water_um2_per_um3": {"400 to 700 nm": 8.4, "700 to 1350 nm": 3.4}, "mean_interband_ε2_from_800_to_2500_nm": 32}, "structure": {"cell": {"a": 3.01, "b": 4.148, "c": 8.911}, "sites": [["Ti", "2a", 0, 0, 0], ["V", "4j", 0.5, 0, 0.2582], ["Ru", "2c", 0.5, 0.5, 0]], "relaxed_in": "r²SCAN", "starting_structure": "a calculated one from the Alexandria database"}, "ground_state": {"method": "r²SCAN", "program": "dft", "energy_above_hull_meV_per_atom": 17, "magnetic_order": "none"}, "notes_on_the_results": {"notes": ["The free electrons' plasma energy is 5.28 eV (5.7 along a, 5.7 along b and 4.4 along c). The plasmon is given for light polarised along a, where the crystal conducts best. That polarisation's ε₁ first rises through zero at 0.84 eV, but with an ε₂ of 30 that is too damped to count as a plasmon. The lowest zero that is sharp, or has little loss, is the plasmon at 10.49 eV.", "Up to 8 eV, the mean ε₂ of the transitions between bands has a local peak of 41 at 1.3 eV. For light polarised along a, the ε₂ of the transitions between bands is already over 1 at 0.3 eV, the lowest energy that is looked at, so no onset is given. A clear window, in which it stays under 1 just above the plasmon, is looked for only where the plasmon lies under 5 eV.", "At 633 nm, depending on the polarisation, it reflects 60% along a, 57% along b and 57% along c, a contrast of 2 points by the unrounded values.", "The absorption of a small sphere of it in water has no strong, clear peak between 0.5 and 5 eV, but rises to 36 μm² per μm³ by 5 eV. The sphere's plasmon needs ε₁ near −3.5 and a small ε₂.", "From 2.36 eV to 2.94 eV, ε₁ is negative for one polarisation and positive for another, and that is the widest of several such stretches. But to count as hyperbolic it has to be larger in size than ε₂ in both, and no such range is 0.05 eV wide. Within that stretch it comes nearest at 2.65 eV, where ε is −3.7 + 31i along a, 3.8 + 29i along b and −3.5 + 26i along c."]}, "run_times": {"this_property": ["r²SCAN single point with independent-particle optics (4 atoms, 1,125 k-points, 66 bands, k·p interpolation between the k-points): 60 s on 4 vCPUs (AMD EPYC)."]}}